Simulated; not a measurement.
{"formula": "SrCuAl3", "space_group": "I4mm", "property": "optical response and colour of a metal", "method": {"name": "r²SCAN", "program": "dft", "known_error": "In our tests on 21 metals, its reflectance near 633 nm missed the measured one by 4 percentage points in the median, but by 19 to 28 in copper, TiN and AuAl₂, and in an earlier test by 38 in VN."}, "notes": ["The spectrum is that of independent particles, without local fields or spin–orbit coupling. The free electrons' damping isn't calculated, but taken as 0.1 eV. The transitions between bands are smeared by 0.1 eV, and their lifetimes, which would smooth peaks and dips, are left out.", "A reflectance is a flat surface's at normal incidence, and the colour is that of its mirror reflection in daylight. They and ε are means over polarisations. The film is free-standing and has that mean ε, and the sunlight is AM1.5G. The sphere is far smaller than the wavelength, and a value for a range is a mean over photon energy. The dip is the lowest clear local minimum from 390 to 750 nm, and its place is only rough.", "r²SCAN puts the filled d bands of Cu too high, so any transitions from them begin too low, in a true metal by some tenths of an eV.", "The lowest plasmon is taken as the first energy at which ε₁ rises through zero with an ε₂ under 2, or under 5 if that zero is sharp. The strongest peak of energy loss can lie far higher. Over 8 eV ε₁ often grazes zero, so the plasmon can be many eV wide, and another zero could have counted. Its energy hasn't been tested against measurement."], "values": {"unscreened_plasma_energy_of_free_electrons_eV": 5.65, "least_unscreened_plasma_energy_over_polarisations_eV": 5.57, "polarisation_of_plasmon_and_onset": "none, as they are those of the mean ε", "lowest_plasmon_eV": 12.72, "interband_onset_eV": null, "reflectance_percent": {"450 nm": 51, "550 nm": 58, "633 nm": 55, "650 nm": 53}, "permittivity_at_633_nm": {"ε1": -1.9, "ε2": 22}, "dip_in_reflectance": {"wavelength_nm": 480, "reflectance_percent": 50}, "interband_ε2": {"0.5 eV": 27, "0.75 eV": 29, "1 eV": 22, "1.25 eV": 24, "1.5 eV": 17, "2 eV": 21, "3 eV": 17, "5 eV": 4.6}, "plasmonic_quality_−ε1/ε2_at_633_nm": 0.09, "colour_CIELAB": {"L*": 80, "a*": -1, "b*": 5, "C*": 5}, "sunlight_absorbed_by_an_opaque_piece_percent": 38, "daylight_through_a_10_nm_film_percent": 25, "width_of_hyperbolic_range_eV": 0.0, "absorption_of_a_small_sphere_in_water_um2_per_um3": {"400 to 700 nm": 15, "700 to 1350 nm": 6.9}, "mean_interband_ε2_from_800_to_2500_nm": 24}, "structure": {"cell": {"a": 4.273, "c": 11.083}, "sites": [["Sr", "2a", 0, 0, 0], ["Cu", "2a", 0, 0, 0.3799], ["Al", "2a", 0, 0, 0.6074], ["Al", "4b", 0, 0.5, 0.2588]], "relaxed_in": "r²SCAN", "starting_structure": "a calculated one from the Alexandria database"}, "ground_state": {"method": "r²SCAN", "program": "dft", "energy_above_hull_meV_per_atom": 22, "magnetic_order": "none"}, "notes_on_the_results": {"notes": ["The free electrons' plasma energy is 5.65 eV (5.7 across c and 5.6 along c). With the transitions between bands, the lowest plasmon lies at 12.72 eV, where the mean ε₁ rises through zero and ε₂, with the free electrons' part, is 0.33.", "Up to 8 eV, the mean ε₂ of the transitions between bands has a local peak of 21 at 2.0 eV. It is already over 1 at 0.3 eV, the lowest energy that is looked at, so no onset is given. A clear window, in which it stays under 1 just above the plasmon, is looked for only where the plasmon lies under 5 eV.", "At 633 nm, by axis, ε is −5.1 + 26i across c and 4.6 + 13i along c. Depending on the polarisation, it reflects 61% across c and 42% along c, a contrast of 20 points by the unrounded values.", "Between 0.5 and 5 eV, a small sphere of it in water absorbs with its most prominent peak at 1.67 eV, where its cross-section for each volume is 13 μm² per μm³ and ε is −3.0 + 8.4i for the polarisation that absorbs most. By 5 eV that cross-section has risen further, to 110. The sphere's plasmon needs ε₁ near −3.5 and a small ε₂.", "From 1.76 eV to 2.71 eV, ε₁ is negative for one polarisation and positive for another. But to count as hyperbolic it has to be larger in size than ε₂ in both, and no such range is 0.05 eV wide. Within that stretch it comes nearest at 2.02 eV, where ε is −7.1 + 25i across c and 4.2 + 14i along c."]}, "run_times": {"this_property": ["r²SCAN single point with independent-particle optics (5 atoms, 576 k-points, 35 empty bands): 14 min on 4 vCPUs (Intel Xeon)."]}}